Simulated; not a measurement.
{"formula": "C14H14Cl2N4O4", "space_group": "P2_1/c", "property": "relaxed structure and formation energy", "method": {"name": "r²SCAN+rVV10", "program": "dft", "known_error": "On molecular and organic crystals with hydrogen in our tests, none with a Hubbard U, it put 14 formation energies 0.1 eV per atom below their measured enthalpies, and made volumes 5% too small, on average. Its competing phases and elements may have used any of our builds. Put on one zero, their energies agreed within 0.13 meV per atom in nine of ten, but about one magnetic run in fifty ended in another state."}, "notes": ["The hull is built from a list of measured and predicted phases of these elements, in the same method. Most of those were relaxed by a learned potential and then loosely by DFT, which in a few left the potential's cell as it was.", "The formation energy leaves out zero-point energy, which matters with so much hydrogen, and in our tests those of compounds rich in N–H bonds lay 0.06 to 0.19 eV per atom below their measured enthalpies.", "The cohesive energy is relative to free atoms, and not to free molecules.", "An organic compound can lie far above the hull and still keep, since its bonds change only over high barriers.", "The groups are judged by their atoms' distances, and leave out bonds to metals.", "A label such as C1 counts that element's sites, in the structure's order.", "The formation energy is relative to graphite, H₂ molecules, O₂ molecules, N₂ molecules and Cl₂ molecules.", "Our list of phases has no other structure of this formula, so none was compared.", "In a crystal of molecules, the gap in r²SCAN+rVV10 was typically 35 to 45% narrower than by G₀W₀ in our tests."], "values": {"formation_energy_eV_per_atom": -0.3, "energy_above_hull_meV_per_atom": 252, "cohesive_energy_eV_per_atom": 4.87, "band_gap_eV": 2.11, "gap_is_direct": true, "least_direct_gap_eV": 2.11, "density_g_per_cm3": 1.64, "volume_Å3_per_atom": 9.97, "magnetic_order": "none", "covalent_groups_of_non_metals_per_formula_unit": {"C4H4O4": 1, "C5H5ClN2": 2}, "dimensions_of_bonding": 0, "is_polar": false, "nearest_neighbours_Å": {"H–N": 1.01, "C–H": 1.08, "H–O": 1.08, "C–O": 1.23, "C–C": 1.33, "C–N": 1.34, "C–Cl": 1.73}, "neighbours": {"C1, C4 and C6": "1 H at 1.08 Å and 2 C at 1.33 to 1.48 Å (C–C–C 119 to 121°)", "C2": "2 O at 1.23 and 1.31 Å (124° apart) and 1 C at 1.48 Å", "C3": "2 N at 1.35 Å and 1 C at 1.41 Å", "C5": "1 H at 1.09 Å, 1 N at 1.34 Å and 1 C at 1.38 Å (N–C–C 122°)", "C7": "2 C at 1.38 and 1.40 Å (119° apart) and 1 Cl at 1.73 Å", "H1, H5, H6 and H7": "1 C at 1.08 to 1.09 Å", "H2": "1 N at 1.02 Å, facing 1 O at 1.84 Å (N–H···O 171°)", "H3": "1 N at 1.01 Å, facing 1 O at 2.17 Å (N–H···O 146°)", "H4": "1 O at 1.08 Å, facing 1 N at 1.50 Å (O–H···N 171°)", "O1": "1 C at 1.23 Å", "O2": "1 H at 1.08 Å and 1 C at 1.31 Å", "N1": "2 H at 1.01 and 1.02 Å (118° apart) and 1 C at 1.35 Å", "N2": "2 C at 1.34 and 1.35 Å (120° apart)", "Cl": "1 C at 1.73 Å"}, "lowest_mixture_of_other_formulas": [{"formula": "NH4Cl", "space_group": "P-43m", "share_of_atoms": 0.316, "formation_energy_eV_per_atom": -0.706, "structure_is_from": "the Materials Project"}, {"formula": "C", "share_of_atoms": 0.316}, {"formula": "NH4HCO3", "space_group": "Pccn", "share_of_atoms": 0.263, "formation_energy_eV_per_atom": -0.965, "structure_is_from": "the Materials Project"}, {"formula": "C3H3O3N3", "space_group": "C2/c", "share_of_atoms": 0.105, "formation_energy_eV_per_atom": -0.711, "structure_is_from": "the Materials Project"}], "energy_above_that_mixture_meV_per_atom": 252}, "structure": {"cell": {"a": 13.562, "b": 5.033, "c": 11.47, "beta": 104.58}, "sites": [["C", "4e", 0.0357, 0.0754, 0.4857], ["C", "4e", 0.0807, 0.1957, 0.0613], ["C", "4e", 0.227, 0.5819, 0.2485], ["C", "4e", 0.281, 0.1425, 0.805], ["C", "4e", 0.32, 0.5794, 0.1032], ["C", "4e", 0.3547, 0.2532, 0.7576], ["C", "4e", 0.3742, 0.1408, 0.6542], ["H", "4e", 0.0627, 0.0346, 0.4062], ["H", "4e", 0.1096, 0.6607, 0.7403], ["H", "4e", 0.1254, 0.5983, 0.3517], ["H", "4e", 0.1909, 0.5775, 0.5841], ["H", "4e", 0.2628, 0.224, 0.8845], ["H", "4e", 0.3329, 0.6726, 0.0229], ["H", "4e", 0.3975, 0.0749, 0.2992], ["O", "4e", 0.0477, 0.1176, 0.1458], ["O", "4e", 0.1572, 0.0868, 0.0281], ["N", "4e", 0.1545, 0.6991, 0.292], ["N", "4e", 0.2478, 0.6883, 0.1492], ["Cl", "4e", 0.4645, 0.2166, 0.0901]], "relaxed_in": "r²SCAN+rVV10", "before_relaxation": {"source": "a measured one from the Crystallography Open Database", "space_group": "P2_1/c", "cell": {"a": 13.678, "b": 5.059, "c": 11.531, "beta": 103.44}, "sites": [["C", "4e", 0.0325, 0.0817, 0.4833], ["C", "4e", 0.0809, 0.1973, 0.0616], ["C", "4e", 0.2256, 0.5926, 0.25], ["C", "4e", 0.2796, 0.1301, 0.807], ["C", "4e", 0.3201, 0.5834, 0.1039], ["C", "4e", 0.353, 0.2407, 0.7599], ["C", "4e", 0.3734, 0.1319, 0.6555], ["H", "4e", 0.048, 0.0573, 0.4096], ["H", "4e", 0.1228, 0.6543, 0.758], ["H", "4e", 0.1385, 0.6481, 0.3564], ["H", "4e", 0.1669, 0.5598, 0.5588], ["H", "4e", 0.2651, 0.2, 0.8758], ["H", "4e", 0.3339, 0.655, 0.0352], ["H", "4e", 0.3891, 0.1139, 0.2963], ["O", "4e", 0.0512, 0.1317, 0.1509], ["O", "4e", 0.1552, 0.0851, 0.0267], ["N", "4e", 0.1537, 0.7094, 0.2933], ["N", "4e", 0.2476, 0.6952, 0.1504], ["Cl", "4e", 0.4638, 0.224, 0.0923]]}}, "measured": ["Measured at 100 K: a = 13.678 Å, b = 5.059 Å, c = 11.531 Å and β = 103.44° (Hemamalini and Fun, Acta Crystallographica E, 2010; COD 2226296). The relaxed volume is 2.4% smaller. In the measured cell, the relaxed fractional coordinates put every atom but H within 0.10 Å of its measured place, and every H within 0.40 Å. A measured place of H is often rough, above all where it was found with X-rays, which hardly see H and put it too near the atom that it is bonded to."], "notes_on_the_results": {"notes": ["DFT reaches this structure both by itself and after a learned potential has taken the relaxation's first steps. No distortion of lower symmetry was looked for, except any that an order of spins or orbitals brings, so the crystal may be unstable against one.", "The strongest bonds, judged by their lengths, form separate C₅H₅N₂Cl and C₄H₄O₄ groups, and the shortest contact between those is H–N at 1.50 Å. Between atoms other than H it is O–N at 2.57 Å.", "No moments survive from a start with parallel spins.", "The band gap is direct, at the zone-boundary point k = (0.5, 0.5, 0). Here k is in the reciprocal axes of the conventional cell."]}, "run_times": {"relaxation_and_ground_state": ["The learned potential PET-MAD, first guess at the structure, which DFT may not use (76 atoms): 39 s on 4 vCPUs (AMD EPYC).", "r²SCAN+rVV10 single point, 2 runs (76 atoms, spin-polarised): 17 s (16 k-points) and 21 s (12 k-points) on 16 vCPUs (AMD EPYC).", "r²SCAN+rVV10 relaxation, 4 runs (76 atoms): from 24 s (12 k-points, 9 steps) to 66 s (12 k-points, 15 steps) on 16 vCPUs, summing to 2.5 min.", "r²SCAN+rVV10 single point with band energies, 2 runs (76 atoms, 16 k-points): 17 s (bands at 22 k-points) and 20 s (bands at 45 k-points) on 16 vCPUs (AMD EPYC).", "Together these used 62 vCPU-minutes."]}}